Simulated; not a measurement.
{"formula": "Rb2LiAsO4", "space_group": "Cmc2_1", "property": "electronic permittivity and Born charges", "method": {"name": "HSE06 perturbation theory, with the ions held, on the structure from r²SCAN", "program": "dft", "known_error": "In our tests of HSE06 on 19 crystals without moments, the electronic permittivity was typically 2% from the measured one, and at worst 35% too low."}, "notes": ["The indices and the reflectance, at normal incidence, hold well below the gap and above the vibrations, and the polarisability is by Clausius and Mossotti's relation. A single permittivity is a mean over directions, and the single index and the reflectance follow from the mean electronic permittivity. The principal indices are listed lowest first, and the birefringence is their spread.", "Tensors have x along a and y in the plane of a and b, and a Born tensor is that of the atom at its site's listed position, with a row for each direction of the field. An element's sites are numbered in the structure's order.", "The structure's stability wasn't tested in HSE06.", "The remaining notes are on the crystal's structure and ground state.", "The gap in r²SCAN is typically 20 to 30% too narrow, by our tests."], "values": {"electronic_permittivity": 2.5, "refractive_index": 1.58, "principal_refractive_indices": [1.577, 1.58, 1.584], "birefringence": 0.007, "reflectance_below_the_gap": 0.051, "electronic_polarisability_Å3_per_formula_unit": 10.6, "electronic_permittivity_tensor": [[2.5, 0, 0], [0, 2.49, 0], [0, 0, 2.51]], "born_charges_e": [{"site": "Rb1", "mean": 1.26, "tensor": [[1.3, 0, 0], [0, 1.26, -0.05], [0, 0.01, 1.23]]}, {"site": "Rb2", "mean": 1.24, "tensor": [[1.19, 0, 0], [0, 1.17, -0.02], [0, -0.01, 1.36]]}, {"site": "Li", "mean": 1.02, "tensor": [[1.12, 0, 0], [0, 0.83, 0.13], [0, 0.22, 1.11]]}, {"site": "As", "mean": 2.95, "tensor": [[2.97, 0, 0], [0, 2.9, 0.02], [0, 0.1, 2.99]]}, {"site": "O1", "mean": -1.62, "tensor": [[-1.32, 0, 0], [0, -2.11, -0.12], [0, -0.09, -1.42]]}, {"site": "O2", "mean": -1.61, "tensor": [[-1.3, 0, 0], [0, -1.46, 0.28], [0, 0.19, -2.06]]}, {"site": "O3", "mean": -1.63, "tensor": [[-1.98, -0.16, -0.4], [-0.17, -1.29, -0.08], [-0.42, -0.1, -1.6]]}]}, "structure": {"cell": {"a": 5.803, "b": 11.713, "c": 7.876}, "sites": [["Rb", "4a", 0, 0.0583, 0], ["Rb", "4a", 0, 0.3962, 0.1483], ["Li", "4a", 0, 0.2039, 0.4192], ["As", "4a", 0, 0.3103, 0.7055], ["O", "4a", 0, 0.1666, 0.6732], ["O", "4a", 0, 0.3665, 0.5062], ["O", "8b", 0.2373, 0.355, 0.8107]], "relaxed_in": "r²SCAN", "starting_structure": "a measured one from the Crystallography Open Database"}, "ground_state": {"method": "r²SCAN", "program": "dft", "energy_above_hull_meV_per_atom": 0, "magnetic_order": "none"}, "run_times": {"this_property": ["HSE06 single point (16 atoms, 12 k-points): 16 s on 16 vCPUs (Intel Xeon).", "HSE06 DFPT permittivity and Born charges with their ground state (16 atoms, 12 k-points, further k-points of its own for the field's response): 53 s on 16 vCPUs (Intel Xeon).", "Together these used 18 vCPU-minutes."]}}